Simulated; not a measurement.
{"formula": "K3La2ErSe6", "space_group": "C2/m", "property": "relaxed structure and formation energy", "method": {"name": "r²SCAN+rVV10", "program": "our DFT code"}, "notes": ["A learned potential took the relaxation's first steps, and DFT finished it. No distortion of lower symmetry was looked for, except any that an order of spins or orbitals brings, so the crystal may be unstable against one.", "The hull is built from a list of measured and predicted phases of these elements, in the same method. Most of those were relaxed by a learned potential and then loosely by DFT, which in a few left the potential's cell as it was.", "A label such as K1 counts that element's sites, in the structure's order.", "The formation energy is relative to bcc K, double hcp La, hcp Er (taken without spin, though weak 5d moments would lower that metal by about 20 meV per atom in r²SCAN with 4f frozen) and trigonal Se.", "Our list of phases has no other structure of this formula, so none was compared.", "Er is calculated as trivalent, with its 4f electrons held in the core, so their moment and levels are left out. Its PAW file is pslibrary's, regenerated with an added f projector that was set by agreement with VASP.", "Holding 4f in the core leaves false steps in formation energy from one lanthanide to the next. The energy above the hull mostly cancels these steps. A frozen 4f shell overstates the lanthanides' contraction. In our r²SCAN tests against measured cells, insulators' volumes were typically 2% too large with Pr or Nd and 1 to 2% too small with Dy to Tm, against 0.5% too large with Y, La or Lu.", "The gap in r²SCAN+rVV10 is usually too narrow, but the 4f levels that are left out, above all Pr's and Tb's, can really lie inside a wide gap, and make the real one narrower still."], "values": {"formation_energy_eV_per_atom": -2.072, "energy_above_hull_meV_per_atom": 9, "band_gap_eV": 2.49, "gap_is_direct": false, "least_direct_gap_eV": 2.76, "density_g_per_cm3": 4.7, "volume_Å3_per_atom": 30.51, "magnetic_order_without_4f_moments": "none", "dimensions_of_bonding": 3, "is_polar": false, "nearest_neighbours_Å": {"Er–Se": 2.87, "La–Se": 3.01, "K–Se": 3.27}, "neighbours": {"K1": "6 Se (4 at 3.27 and 2 at 3.39 Å) [KSe₆ octahedron, angles 79 to 101°]", "K2": "6 Se (2 at 3.27, 2 at 3.29 and 2 at 3.37 Å) [KSe₆ octahedron, angles 78 to 99°]", "La": "6 Se at 3.01 Å [LaSe₆ octahedron, angles 83 to 94°]", "Er": "6 Se at 2.87 Å [ErSe₆ octahedron]", "Se1": "1 Er at 2.87 Å, 2 La at 3.01 Å and 3 K (2 at 3.29 and 1 at 3.39 Å)", "Se2": "1 Er at 2.87 Å, 2 La at 3.01 Å and 3 K (2 at 3.27 and 1 at 3.37 Å)"}, "lowest_mixture_of_other_formulas": [{"formula": "KLaSe2", "space_group": "R-3m", "share_of_atoms": 0.667, "formation_energy_eV_per_atom": -2.097, "structure_is_by_analogy": true}, {"formula": "KErSe2", "space_group": "R-3m", "share_of_atoms": 0.333, "formation_energy_eV_per_atom": -2.05, "structure_is_by_analogy": true}], "energy_above_that_mixture_meV_per_atom": 9}, "structure": {"cell": {"a": 7.485, "b": 12.966, "c": 7.949, "beta": 108.33}, "sites": [["K", "2a", 0, 0, 0], ["K", "4g", 0, 0.3312, 0], ["La", "4h", 0, 0.1663, 0.5], ["Er", "2d", 0, 0.5, 0.5], ["Se", "4i", 0.252, 0, 0.7123], ["Se", "8j", 0.2302, 0.3404, 0.712]], "relaxed_in": "r²SCAN+rVV10", "before_relaxation": {"source": "a calculated one from the Alexandria database", "space_group": "C2/m", "cell": {"a": 7.546, "b": 13.072, "c": 8.088, "beta": 108.16}, "sites": [["K", "2a", 0, 0, 0], ["K", "4g", 0, 0.332, 0], ["La", "4h", 0, 0.1665, 0.5], ["Er", "2d", 0, 0.5, 0.5], ["Se", "4i", 0.2496, 0, 0.7084], ["Se", "8j", 0.2297, 0.3399, 0.7087]]}}, "notes_on_the_results": {"notes": ["Through its 6 Se, La shares edges with 3 La and 3 Er. Through its 6 Se, Er shares edges with 6 La. That count leaves out K.", "No moments survive from a start with parallel spins.", "The band gap is indirect, from Γ to the zone-boundary point k = (0, 1, 0). The least direct gap lies at the zone-boundary point k = (0.5, 0.5, −0.5). Here k is in the reciprocal axes of the conventional cell."], "on_the_method": {"known_error": "On compounds with a large volume per atom in our tests, it missed measured formation enthalpies by 0.06 eV per atom and volumes by 1.7% on average. Its competing phases and elements may have used any of our builds. Put on one zero, their energies agreed within 0.13 meV per atom in nine of ten, but about one magnetic run in fifty ended in another state."}}, "run_times": {"relaxation_and_ground_state": ["The learned potential PET-OMat, first guess at the structure, which DFT may not use (12 atoms): 13 s on 4 vCPUs (AMD EPYC).", "Our DFT code, r²SCAN+rVV10 single point (12 atoms, 3×3×3 k-mesh, spin-polarised): 21 s on 4 vCPUs (Intel Xeon).", "Our DFT code, r²SCAN+rVV10 single point (12 atoms, 108 k-points): 12 s on 16 vCPUs (Intel Xeon).", "Our DFT code, r²SCAN+rVV10 relaxation (12 atoms, 3×3×3 k-mesh, 5 steps): 17 s on 16 vCPUs (Intel Xeon).", "Our DFT code, r²SCAN+rVV10 single point with band energies, 2 runs (12 atoms, 3×3×3 k-mesh): 10 s (bands at 47 k-points) and 12 s (bands at 69 k-points) on 16 vCPUs (Intel Xeon).", "Our DFT code, r²SCAN+rVV10 single point with band energies (12 atoms, 3×3×3 k-mesh, bands at 15 k-points): 26 s on 4 vCPUs (Intel Xeon).", "Together these used 18 vCPU-minutes."]}}